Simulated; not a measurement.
{"step": "Al(N(CH3)2)2(Me-amd)* → Al(N(CH3)2)(Me-amd)* + N(CH3)2*", "abbreviations": {"Me-amd": "N,N'-dimethylacetamidinate, C4H9N2"}, "face": "η₂-CuAl(001)", "about": "Part of a network of reactions for the thermal atomic layer deposition of CuAl on itself. The slab was cut from the crystal at rev-vdW-DF2's lattice (a = 12.064, b = 4.085, c = 6.914 Å), and is 11.3 Å thick, with its lowest 70% of atoms held and Al and Cu outermost. That cell is monoclinic, with β = 124.9°. In rev-vdW-DF2 it had the lowest surface energy of 43 endings of 6 low-index faces that aren't polar, each in its smallest cell, at chemical potentials midway between those of the film's equilibria with its two neighbouring solids. In rev-vdW-DF2's tests of this slab with Cl, CO and an adatom, a finer k-mesh than the energies' moved an energy of adsorption by up to 0.02 eV (1.6%), a wider cell (where the site was the same) by 0.01 eV (1.1%), and more held layers by 0.05 eV (3.6%), where the percentages are of those energies' mean size. The film is taken to be this form of the crystal, though it may grow in another, or be amorphous.", "method": "Plane-wave PAW DFT in our DFT code. rev-vdW-DF2 made the structures and vibrations, from starts that learned potentials proposed, and r²SCAN+rVV10, optB88-vdW and RPBE are single points on those structures. optB88-vdW is close kin to rev-vdW-DF2, so their agreement shows little, and RPBE has no dispersion, so it binds large fragments too weakly. A star marks what is adsorbed. Each fragment is alone in its cell on a clean face, where a film that grows is crowded and rough. Energies are electronic, with no zero-point energy unless they say so. The slab is Al72Cu66, with its lowest 96 atoms held, in a cell of 1.48 nm² by 30 Å, with a dipole correction. Its k-mesh is 2×2 shifted for structures and 3×3 shifted for energies, which are extrapolated from a Gaussian smearing of 0.2 eV. Each energy had a search for lower electronic states. rev-vdW-DF2's also tested for a magnet, and the other methods have spin only where it found one. Wavenumbers are with the slab held still, so by the reduced mass the stretch of a bond to one of its atoms is too low, by up to about half where that atom is much the lighter. Reactants and products are each at their lowest found, and apart, from runs that aren't among those timed here. Free molecules and solids were relaxed in rev-vdW-DF2 too, in cells and meshes of their own, and each method has one cutoff for them and the slab. Atoms count as bonded within 1.22 times the sum of their covalent radii plus 0.1 Å, and hollows of different stacking aren't told apart.", "search": "The learned potential PET-MAD began 18 scans and 40 guesses with the bonds half made, and refined the lowest, which it also tried at 24 other places. Another learned potential climbed from 32 copies of the lowest tops. DFT tried 2 of the lowest paths, and a lower one may exist. Moves between sites and conformers are taken to be faster than the step. One calculator jumped between all these structures, which is the likely cause of any warning on its trajectory's energy.", "known_errors": ["Against 15 barriers of small molecules on Ru, Rh, Ir and NiAl, derived from measurements (three are those of functionals that match molecular beams, one of them RPBE), the mean absolute error was 0.41 eV (46% of the mean size) in rev-vdW-DF2, 0.50 (55%) in r²SCAN+rVV10, 0.35 (39%) in optB88-vdW and 0.16 (18%) in RPBE. On average rev-vdW-DF2 put the 7 from the gas 0.56 eV (77%) too low, the 5 splittings on the surface 0.29 eV (31%) too low and the 3 recombinations 0.28 eV (22%) too high. In rev-vdW-DF2, 29 differences between them of over 0.2 eV (0.87 on average) were 58% off, and 86% had the right sign. So rev-vdW-DF2 missed our pass mark (0.2 eV and 25%, with differences under 50% off and 85% right in sign). RPBE met it. Trends between faces are barely tested. No measured case had a halogen, a precursor or a large ligand, or was on Mo or a silicide.", "In all 26 whole reactions that were checked against tabulated enthalpies (of metal halides, carbonyls and RuO₄), all four methods put the way from the gaseous precursor to the film too far uphill, by a mean 1.6 to 1.9 eV a molecule (47% to 57% of the mean size). Their spread doesn't show this error, and how it's shared among the steps is unknown.", "A random 162 steps were searched again on PET-MAD alone, about three times as hard and from another seed. In rev-vdW-DF2 its top was over 0.1 eV lower (about 14% of a typical barrier) in 24, and that much higher in 11. Only 10 of the lower ones were converged saddles that lead to the products, and those were at most 0.5 eV lower.", "As a test of the program alone, VASP made r²SCAN+rVV10 single points on the same structures for 1099 steps of smaller fragments without spin. Its barriers differed from our DFT code's by a mean 0.004 eV (0.6% of their mean size), and by at most 0.03."], "outcome": "The top is a saddle that was converged on DFT's forces, with a negative curvature along its mode. DFT relaxations from its two sides gave the structures before and after it. Those could stop at 0.05 eV/Å, so either may be a shelf and no true minimum.", "top_above_the_reactants_eV": {"rev-vdW-DF2": 0.9, "r²SCAN+rVV10": 1.0, "optB88-vdW": 0.9, "RPBE": 0.88, "range": "0.12 eV, 13% of their mean size (0.10 eV without RPBE)"}, "top_above_the_free_molecule_eV": {"rev-vdW-DF2": -2.15, "r²SCAN+rVV10": -2.36, "optB88-vdW": -2.28, "RPBE": 0.0, "range": "2.36 eV, 139% of their mean size (0.21 eV without RPBE)", "signs": "too near zero to tell"}, "reaction_energy_eV": {"rev-vdW-DF2": 0.06, "r²SCAN+rVV10": 0.31, "optB88-vdW": -0.02, "RPBE": -0.03, "range": "0.34 eV, 324% of their mean size (0.33 eV without RPBE)", "signs": "too near zero to tell"}, "rates": {"about": "By transition-state theory, at kT/h over the highest in free energy of the top and the two sides, with no tunnelling, diffusion or count of equivalent paths. Where two fragments meet, a constant is per site, and is to be multiplied by both coverages. The adsorbate's atoms vibrate harmonically on a rigid slab, with imaginary modes and those under 50 cm⁻¹ raised to that, which understates the entropy of what is loosely bound.", "°C": [200, 300, 400], "forward": {"rev-vdW-DF2_zero_point_change_to_the_top_eV": -0.07, "rev-vdW-DF2_prefactor_over_the_top_at_300_°C_per_s": "3.7e+13", "log10_rate_constant_per_s": {"rev-vdW-DF2": [4.6, 6.3, 7.4], "r²SCAN+rVV10": [3.5, 5.3, 6.6], "optB88-vdW": [4.6, 6.2, 7.4], "RPBE": [4.9, 6.4, 7.5], "range": [1.4, 1.1, 0.9], "range_without_RPBE": [1.1, 1.0, 0.8]}}, "backward": {"rev-vdW-DF2_zero_point_change_to_the_top_eV": 0.03, "rev-vdW-DF2_prefactor_over_the_top_at_300_°C_per_s": "1.1e+13", "log10_rate_constant_per_s": {"rev-vdW-DF2": [3.7, 5.4, 6.5], "r²SCAN+rVV10": [5.3, 6.6, 7.6], "optB88-vdW": [2.8, 4.6, 5.9], "RPBE": [3.0, 4.8, 6.0], "range": [2.5, 2.0, 1.7], "range_without_RPBE": [2.5, 2.0, 1.7]}}, "from_the_gas": {"about": "Of an ideal gas that is trapped at every collision, and then either leaves or takes this step, on 15 sites a nm².", "collisions_per_site_and_s_at_10_Pa": [5700.0, 5200.0, 4800.0], "log10_chance_per_collision": {"rev-vdW-DF2": [0.0, 0.0, 0.0], "r²SCAN+rVV10": [0.0, 0.0, 0.0], "optB88-vdW": [0.0, 0.0, 0.0], "RPBE": [-9.8, -9.6, -9.5], "range": [9.8, 9.6, 9.5], "range_without_RPBE": [0.0, 0.0, 0.0]}}}, "in_rev-vdW-DF2": {"apart": {"Al(N(CH3)2)2(Me-amd)*": "Al to 2 Al and 1 Cu; N to 1 Al (×3)", "Al(N(CH3)2)(Me-amd)*": "Al to 2 Al and 1 Cu; N to 1 Al (×2); C to 1 Al", "N(CH3)2*": "N to 2 Al"}, "along_the_path": {"before": {"eV_against_the_top_on_the_structures_mesh": -0.9, "parting_Al1–N6_Å": 1.98, "bonded": "Al to 2 Al and 1 Cu; N to 1 Al (×3)"}, "top": {"eV_against_the_top_on_the_structures_mesh": 0.0, "parting_Al1–N6_Å": 2.9, "bonded": "Al to 2 Al and 1 Cu; N to 1 Al (×3)"}, "after": {"eV_against_the_top_on_the_structures_mesh": -0.09, "parting_Al1–N6_Å": 3.79, "bonded": "Al to 2 Al and 1 Cu; N to 1 Al (×3)"}}, "at_the_top": {"bonds_to_the_slab_Å": {"Al1–Cu(s)": [2.3], "Al1–Al(s)": [2.77, 2.98], "N6–Al(s)": [1.92], "N15–Al(s)": [2.1], "N24–Al(s)": [2.11]}, "own_bonds_Å": {"C2–N6": 1.46, "N6–C7": 1.46, "Al1–N15": 1.95, "C11–N15": 1.48, "N15–C16": 1.48, "Al1–N24": 2.24, "C20–N24": 1.48, "Al1–C25": 2.51, "N24–C25": 1.38, "C25–C26": 1.5, "Al1–N30": 1.95, "C25–N30": 1.32, "N30–C31": 1.46}, "bader_charge_e": -0.59, "bader_charges_e": {"Al1": 2.1, "C2": 0.32, "N6": -1.34, "C7": 0.31, "C11": 0.3, "N15": -1.49, "C16": 0.31, "C20": 0.29, "N24": -1.4, "C25": 0.96, "C26": 0.01, "N30": -1.36, "C31": 0.34}, "work_function_eV": {"clean": 4.1, "with_it": 2.69}, "d_band_centre_of_the_bonded_atoms_when_clean_eV": -3.42, "largest_move_of_a_slab_atom_Å": 0.46, "wavenumbers_cm-1": "107i 54 64 74 81 84 85 111 122 148 150 172 182 186 198 200 210 229 232 242 248 253 274 299 305 328 344 358 379 381 395 440 488 527 538 567 611 788 897 911 936 998 1015 1015 1033 1066 1078 1086 1093 1098 1108 1108 1121 1133 1138 1156 1200 1204 1307 1347 1370 1379 1388 1398 1398 1404 1406 1409 1414 1418 1423 1428 1431 1435 1438 1442 1447 1449 1453 1465 1529 2776 2811 2877 2882 2884 2890 2891 2934 2937 2939 2942 2945 2958 2971 2995 2997 3007 3008 3040 3058 3073", "structure_Å": "Al1 0.00 0.00 2.03; C2 3.04 1.69 2.55; H3 3.14 0.68 2.12; H4 3.13 1.61 3.65; H5 3.91 2.29 2.21; N6 1.77 2.29 2.16; C7 1.63 3.55 2.88; H8 1.54 3.39 3.97; H9 0.75 4.12 2.52; H10 2.51 4.21 2.72; C11 -1.62 2.22 3.09; H12 -2.56 2.79 2.97; H13 -0.79 2.86 2.80; H14 -1.51 1.95 4.16; N15 -1.65 1.00 2.25; C16 -2.82 0.20 2.66; H17 -3.75 0.79 2.55; H18 -2.92 -0.69 2.03; H19 -2.73 -0.13 3.72; C20 -1.78 -3.01 2.60; H21 -2.13 -2.80 3.63; H22 -2.60 -2.84 1.90; H23 -1.52 -4.08 2.53; N24 -0.64 -2.14 2.25; C25 0.38 -2.20 3.17; C26 0.84 -3.48 3.80; H27 0.59 -4.32 3.15; H28 1.93 -3.47 3.95; H29 0.36 -3.63 4.78; N30 0.89 -1.01 3.44; C31 2.02 -0.85 4.35; H32 1.91 -1.52 5.22; H33 2.05 0.18 4.70; H34 2.98 -1.08 3.85; Cu(s) 0.58 0.02 -0.20; Al(s) -1.50 1.47 0.21; Al(s) -0.13 -2.36 0.21; Al(s) 1.33 2.34 0.28"}}, "notes": ["Whatever has over nine atoms other than H is in a wider cell than the rest. Each energy is taken against its own cell's clean slab.", "No barrier was sought between the gas and its adsorbed state."], "run_times": ["a search for a fragment's poses with the learned potential PET-MAD (172 atoms): 2,083 s on 16 vCPUs (Intel Xeon).", "a search for a step's saddles with the learned potential PET-MAD (172 atoms): 2,804 s on 16 vCPUs (Intel Xeon).", "rev-vdW-DF2 search for a saddle and its ends in our DFT code, with the learned potential PET-MAD choosing the steps (172 atoms): 3,255 s on 16 vCPUs (Intel Xeon).", "rev-vdW-DF2 relaxation of a slab in our DFT code (138 atoms): 83 s on 16 vCPUs (AMD EPYC).", "rev-vdW-DF2 single point on a slab in our DFT code, with a search for lower electronic states, 3 runs (138 to 172 atoms): 58 to 892 s each on 16 vCPUs (AMD EPYC, Intel Xeon).", "r²SCAN+rVV10 single point on a slab in our DFT code, with a search for lower electronic states, 2 runs (138 to 172 atoms): 311 to 1,158 s each on 16 vCPUs (AMD EPYC, Intel Xeon).", "optB88-vdW single point on a slab in our DFT code, with a search for lower electronic states, 2 runs (138 to 172 atoms): 98 to 238 s each on 16 vCPUs (AMD EPYC, Intel Xeon).", "RPBE single point on a slab in our DFT code, with a search for lower electronic states, 2 runs (138 to 172 atoms): 77 to 166 s each on 16 vCPUs (AMD EPYC, Intel Xeon).", "searches for saddles and their ends with a learned potential, and not DFT (172 atoms): 15 s on one shared H100.", "rev-vdW-DF2 force constants of an adsorbate by finite differences in our DFT code, 6 runs (172 atoms): 1,105 to 2,355 s each on 16 vCPUs (AMD EPYC, Intel Xeon)."]}